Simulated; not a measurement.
{"material": "amorphous Zr₃₈Ta₃₇Ti₂₅ oxide", "family": "optical oxide films and glasses", "design": {"base": "Ta", "second": "Zr", "second_percent": 38, "third": "Ti", "third_percent": 25, "fourth": null, "fourth_percent": 0}, "nominal_atomic_percent": {"O": 68.6, "Ta": 11.62, "Ti": 7.85, "Zr": 11.93}, "method": "One cell of this glass, which learned potentials quenched from the melt and DFT then relaxed. One cell's values scatter about the glass's. Springs kept the hot anions from pairing. So fast a quench leaves more disorder than a real glass has, and the composition may really crystallise or unmix. VASP then calculated the cells in r²SCAN+rVV10 at one k-point, without spin. A cell counts as relaxed if no force is over 0.15 eV/Å. A learned potential proposes how the ions follow a strain or a field, and directions in which it slides are pinned. That can leave one cell's modulus a fifth too high. The moduli are Voigt's averages, an upper bound. Neighbours are counted within 1.32 times the cation's usual distance to its three nearest anions, and their means are over the cations. The mean bond length averages each kind of bond's median. The formation energy is from the elements' crystals and molecules, whose runs had their own cutoff and k-meshes, with no correction. The electrons' responses are plain r²SCAN's. The spectrum is of independent electrons on a finer mesh, with the empty bands raised by HSE06's shift. Tauc's line is fitted where α is 30,000 to 200,000 per cm, and no gap is given where it ends well below the cells' lowest transitions. The index is at 633 nm, from ε∞ in a finite field, with that spectrum's dispersion.", "check_against_measurements": {"summary": "Against measurements on dense films and bulk glasses of oxides and oxynitrides, this method's mean error, and its root-mean-square error in a change, were: density 1% low and 5% (45 cases); Young's modulus 18% low and 21% (29 cases); index 1% high and 3% (34 cases); dielectric constant κ 3% low and 37% (76 cases); Tauc gap 13% low and 23% (31 cases, and 1 with no value). Over amorphous materials of all sorts, they were 1% high and 2% for 50 bond lengths, and 1% high and 13% for 53 coordination numbers. No formation energy or thermal conductivity was compared.", "properties": {"density": {"bar": "met", "least_change_taken_as_resolved": "12%"}, "Young's modulus": {"bar": "missed, with an error in a change of 21% (23% among films), against a bar of 11% and 64% for predicting no change", "least_change_taken_as_resolved": "26%"}, "refractive index": {"bar": "missed, with an error in a change of 4.1% among films, against a bar of 3.5% and 19% for predicting no change", "least_change_taken_as_resolved": "7%"}, "dielectric constant κ": {"bar": "missed, with an error in a change of 37% (45% among films), against a bar of 15% and 90% for predicting no change", "least_change_taken_as_resolved": "57%"}, "Tauc gap": {"bar": "missed, with an error in a change of 23%, against a bar of 9% and 39% for predicting no change", "least_change_taken_as_resolved": "26%"}, "mean bond length": {"bar": "missed, with an error in a change of 2.7% among films, against a bar of 2% and 22% for predicting no change", "least_change_taken_as_resolved": "4%"}, "mean coordination number": {"bar": "missed, with an error in a change of 13% (15% among films), against a bar of 10% and 69% for predicting no change", "least_change_taken_as_resolved": "17%"}}}, "known_limit": "In the comparison with measurements, five of nine films with much La or Zr had a calculated κ of 1.6 to 1.8 times the measured one, though two of LaLuO₃ had a third too little. So a rise in κ that comes from adding either may not be real.", "atoms_in_the_cell": {"O": 70, "Ta": 12, "Ti": 8, "Zr": 12}, "density_g_per_cm3": 6.228, "youngs_modulus_gpa": 101.711, "mean_coordination": 6.0, "mean_bond_length_angstrom": 2.034, "formation_energy_ev_per_atom": -3.325, "static_dielectric_constant": 22.061, "refractive_index": 2.219, "tauc_gap_ev": 4.476, "bulk_modulus_gpa": 104.885, "shear_modulus_gpa": 37.998, "electronic_dielectric_constant": 4.716, "hse06_gap_between_levels_at_gamma_ev": 4.528, "failures": [], "structure_from_the_learned_potential": {"cubic_cell_side_angstrom": 10.852, "positions_angstrom": {"O": [[4.471, 7.819, 6.887], [1.806, 10.592, 4.48], [1.474, 6.723, 4.477], [3.003, 2.509, 6.934], [4.189, 10.47, 10.068], [10.258, 3.511, 5.107], [9.027, 5.411, 6.661], [6.329, 0.341, 7.297], [7.709, 0.001, 0.676], [3.201, 9.325, 2.092], [6.808, 1.017, 3.333], [4.719, 0.286, 5.109], [6.975, 3.944, 0.609], [7.595, 8.918, 5.559], [10.545, 1.499, 9.873], [3.643, 10.761, 7.523], [7.443, 4.065, 4.704], [3.51, 0.941, 2.975], [5.566, 6.486, 0.641], [2.038, 7.077, 7.932], [9.156, 5.903, 1.707], [3.56, 5.057, 4.627], [5.355, 3.286, 2.883], [0.083, 3.786, 0.33], [1.253, 4.97, 6.277], [9.869, 7.847, 7.776], [9.987, 3.02, 7.452], [7.21, 7.618, 7.958], [3.882, 7.636, 4.189], [6.042, 8.824, 0.835], [8.379, 7.041, 10.294], [8.14, 8.373, 2.324], [1.59, 1.851, 1.725], [5.121, 2.642, 8.19], [2.841, 6.883, 1.859], [8.405, 1.695, 5.593], [5.307, 0.46, 1.325], [6.634, 1.676, 9.897], [1.351, 3.334, 8.431], [5.563, 9.306, 3.308], [3.991, 5.302, 7.578], [4.873, 4.054, 10.148], [1.494, 10.201, 0.37], [5.574, 5.802, 3.021], [8.658, 3.723, 9.794], [10.532, 5.493, 9.037], [6.655, 5.577, 9.0], [0.413, 7.002, 0.245], [10.322, 9.231, 5.186], [1.892, 2.693, 4.65], [8.805, 2.834, 2.53], [3.135, 4.281, 1.806], [2.445, 7.984, 10.208], [5.153, 2.699, 5.282], [5.942, 5.816, 5.912], [4.835, 7.603, 9.211], [6.827, 9.5, 9.43], [2.475, 8.831, 6.091], [9.709, 9.202, 10.765], [1.284, 9.753, 8.371], [8.627, 10.416, 3.355], [2.926, 2.31, 10.533], [7.356, 3.442, 7.578], [0.11, 8.406, 2.22], [9.254, 6.785, 4.329], [10.624, 1.116, 3.679], [0.795, 4.809, 3.038], [0.648, 1.119, 6.546], [9.383, 10.461, 7.954], [2.308, 4.983, 10.091]], "Ta": [[6.469, 7.62, 10.112], [8.869, 8.587, 4.29], [9.552, 7.681, 1.06], [1.72, 8.402, 1.096], [6.626, 3.502, 9.368], [1.055, 2.961, 6.416], [8.937, 6.436, 8.253], [4.706, 1.248, 6.845], [10.459, 3.257, 9.258], [6.972, 10.18, 2.199], [8.821, 1.475, 3.822], [5.624, 4.548, 4.555]], "Ti": [[5.103, 1.633, 3.68], [5.503, 6.432, 7.576], [6.053, 0.069, 10.446], [1.367, 6.383, 9.518], [1.578, 1.368, 3.56], [1.907, 3.393, 0.768], [2.386, 5.585, 3.202], [8.501, 3.526, 6.21]], "Zr": [[5.195, 4.576, 1.251], [8.967, 4.1, 1.072], [3.22, 0.478, 0.821], [10.626, 10.406, 9.528], [3.393, 3.675, 8.678], [3.578, 9.618, 4.331], [7.636, 9.688, 7.485], [4.828, 7.665, 2.301], [2.873, 6.61, 6.016], [10.692, 5.449, 4.799], [3.268, 8.871, 8.364], [0.848, 10.037, 6.34]]}}, "structure_relaxed_by_dft": {"cubic_cell_side_angstrom": 10.834, "positions_angstrom": {"O": [[4.479, 7.817, 6.854], [1.824, 10.578, 4.509], [1.462, 6.702, 4.46], [3.008, 2.512, 6.916], [4.179, 10.433, 10.045], [10.235, 3.485, 5.079], [9.048, 5.417, 6.618], [6.311, 0.358, 7.299], [7.706, 0.009, 0.668], [3.189, 9.308, 2.1], [6.809, 1.037, 3.313], [4.72, 0.298, 5.093], [6.955, 3.932, 0.607], [7.587, 8.916, 5.564], [10.504, 1.509, 9.862], [3.617, 10.732, 7.473], [7.447, 4.046, 4.683], [3.498, 0.951, 2.956], [5.553, 6.477, 0.637], [2.044, 7.064, 7.926], [9.135, 5.886, 1.721], [3.563, 5.032, 4.624], [5.339, 3.284, 2.878], [0.078, 3.797, 0.323], [1.247, 4.959, 6.261], [9.921, 7.833, 7.777], [9.971, 3.033, 7.426], [7.23, 7.601, 7.937], [3.879, 7.602, 4.184], [6.04, 8.81, 0.826], [8.377, 7.002, 10.268], [8.119, 8.365, 2.309], [1.567, 1.844, 1.727], [5.114, 2.638, 8.188], [2.827, 6.863, 1.859], [8.389, 1.674, 5.623], [5.299, 0.452, 1.316], [6.638, 1.673, 9.888], [1.353, 3.309, 8.418], [5.546, 9.306, 3.298], [3.99, 5.298, 7.559], [4.849, 4.043, 10.141], [1.471, 10.183, 0.389], [5.569, 5.799, 3.017], [8.634, 3.735, 9.766], [10.525, 5.463, 9.01], [6.613, 5.583, 9.0], [0.402, 6.987, 0.249], [10.326, 9.2, 5.167], [1.893, 2.696, 4.636], [8.811, 2.824, 2.518], [3.128, 4.264, 1.802], [2.435, 7.97, 10.201], [5.151, 2.699, 5.269], [5.956, 5.809, 5.895], [4.832, 7.611, 9.184], [6.84, 9.479, 9.413], [2.447, 8.784, 6.088], [9.657, 9.182, 10.746], [1.291, 9.74, 8.386], [8.612, 10.407, 3.359], [2.913, 2.295, 10.521], [7.335, 3.468, 7.565], [0.099, 8.387, 2.23], [9.227, 6.777, 4.295], [10.604, 1.087, 3.687], [0.787, 4.786, 3.022], [0.654, 1.121, 6.545], [9.417, 10.428, 7.914], [2.307, 4.981, 10.072]], "Ta": [[6.461, 7.591, 10.085], [8.856, 8.586, 4.278], [9.523, 7.655, 1.055], [1.708, 8.384, 1.115], [6.608, 3.506, 9.36], [1.038, 2.961, 6.398], [8.951, 6.434, 8.22], [4.681, 1.27, 6.823], [10.441, 3.268, 9.235], [6.966, 10.164, 2.188], [8.806, 1.49, 3.837], [5.611, 4.54, 4.545]], "Ti": [[5.089, 1.618, 3.66], [5.498, 6.436, 7.545], [6.047, 0.066, 10.416], [1.369, 6.381, 9.511], [1.571, 1.353, 3.571], [1.889, 3.373, 0.784], [2.381, 5.562, 3.2], [8.473, 3.515, 6.198]], "Zr": [[5.176, 4.569, 1.251], [8.947, 4.089, 1.064], [3.209, 0.468, 0.818], [10.612, 10.393, 9.543], [3.386, 3.676, 8.664], [3.581, 9.586, 4.36], [7.63, 9.707, 7.472], [4.819, 7.657, 2.296], [2.852, 6.596, 6.012], [10.654, 5.442, 4.772], [3.261, 8.869, 8.357], [0.825, 10.015, 6.361]]}}, "run_times": ["melt and quench on the learned potential PET-MAD-S 1.6 (with VASP's single points, to correct its pressure), 6 runs (102 atoms): 5,231 to 7,904 s each on 4 vCPUs (AMD EPYC).", "r²SCAN+rVV10 relaxation in VASP, 6 runs (102 atoms): 543 to 1,970 s each on 16 vCPUs (AMD EPYC).", "r²SCAN response to a field in VASP, 4 runs (102 atoms): 1,443 to 5,593 s each on 16 vCPUs (AMD EPYC, Intel Xeon).", "r²SCAN+rVV10 force constants in VASP, 4 runs (102 atoms): 660 to 1,249 s each on 16 vCPUs (AMD EPYC, Intel Xeon).", "r²SCAN+rVV10 elastic constants in VASP, 6 runs (102 atoms): 959 to 1,527 s each on 16 vCPUs (AMD EPYC, Intel Xeon).", "HSE06 levels in VASP, 4 runs (102 atoms): 299 to 388 s each on 16 vCPUs (AMD EPYC).", "r²SCAN optical spectrum in VASP, 4 runs (102 atoms): 785 to 1,965 s each on 16 vCPUs (AMD EPYC).", "r²SCAN response to a field in VASP (again, by damped steps, as the Born charges had missed their sum rule) (102 atoms): 1,850 s on 16 vCPUs (Intel Xeon)."]}